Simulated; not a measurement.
{"formula": "Na2CdPb", "space_group": "F-43m", "property": "Bader charges", "method": {"name": "r²SCAN, with Bader's analysis of the density", "program": "our DFT code", "known_error": "In our tests on over 100 crystals, our DFT code's and VASP's mean charges of an element differed by 0.01 e in the median, and by about 0.3 e at most, in perchlorates, where our DFT code's match a calculation with all the electrons."}, "notes": ["A Bader charge is not an oxidation state: in a salt it's usually smaller, and in an alloy it also counts how the atoms share the space.", "Our own script averages the atoms' charges, and gives any maximum of the density on a bond between two like atoms of a non-metal or metalloid to those atoms.", "Electrons between the atoms, as in an electride, count as an atom's unless the density has a maximum there.", "The values leave out spin–orbit coupling.", "The remaining notes are on the crystal's structure and ground state.", "A real form can lie above another if it is made at high pressure or temperature. DFT can also misrank two forms, as r²SCAN puts rutile above anatase, and hcp Co above bcc."], "caution": "The crystal's structure or ground state is in some doubt; see the notes after the results.", "values": {"mean_charges_e": {"Na": 0.78, "Cd": -0.43, "Pb": -1.14}, "mean_basin_volumes_Å3": {"Na": 10.4, "Cd": 33.5, "Pb": 45.8}}, "structure": {"cell": {"a": 7.37}, "sites": [["Na", "4a", 0, 0, 0], ["Na", "4c", 0.25, 0.25, 0.25], ["Cd", "4b", 0.5, 0.5, 0.5], ["Pb", "4d", 0.75, 0.75, 0.75]], "relaxed_in": "r²SCAN", "starting_structure": "a measured one from the Crystallography Open Database"}, "ground_state": {"method": "r²SCAN", "program": "our DFT code", "energy_above_hull_meV_per_atom": 7, "magnetic_order": "none"}, "notes_on_the_results": {"notes": ["The remaining notes are on the crystal's structure and ground state.", "The crystal lies 7 meV per atom above another structure of this formula, one built by analogy with a form of Na₂CdSn, in space group P6_3/mmc."]}, "run_times": {"this_property": ["Our DFT code, r²SCAN single point with Bader charges (4 atoms, 13×13×13 k-mesh): 9 s on 4 vCPUs (AMD EPYC)."]}}